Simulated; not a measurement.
{"title": "Electromigration: the electrons' wind on Mo as it jumps into a vacancy of Mo3Si", "method": "Plane-wave PAW DFT, at 570 eV with a Fermi–Dirac smearing of 0.1 eV and no spin–orbit coupling, in a cell of 128 sites at the cold lattice. r²SCAN relaxed this named jump's ends, from shaken starts, and its path, by a nudged elastic band of five images that also tried three routes to the side, and searched its start and top for lower electronic states. Other routes through the crystal weren't searched here. On a spline through that band, and with no further relaxation, 7 images (half of them by symmetry) gave self-consistent Hamiltonians on 4×4×4 k-points, which the program projected on s, p and d orbitals on 2×2×2. The highest energy is that of a parabola through the top three. The wind is from our own script, and not from that program. It sets each Hamiltonian into the infinite crystal, solves for the scattered waves at the Fermi level (broadened by 0.06 eV) to all orders, fills them as a current would with one relaxation time for all, and sums their work on the atom and its yielding neighbours. Between images it interpolates the Hamiltonians by a cubic, and takes more points of that wherever the force peaks. PBEsol, RPBE and LAK take the same path, scaled to each one's own volume of the crystal, and start from the same spin state. This is a jump in the bulk, whereas atoms in a thin line mostly move along its boundaries and faces. LAK's energies aren't given.", "our tests": "From cells of 64 sites to ones of 108 or 125, r²SCAN's K changed by 1 to 11% for the own atoms of Al, Cu and Mo, by 9 µΩ·cm (over half of a value near zero) for Rh's, and by 40% for Ni in NiAl. From about 100 sites to twice as many, it changed by 7% for that jump and by 4% for one of Al in CuAl2. Twice as many images changed it by 2% or less for Mn in Cu and Nb in Al3Nb, by 3 and 12 µΩ·cm (17% and nearly all, of values near zero) for Ir in IrAl and Rh in RhSi, and by 6 to 48% for Co in Cu, Rh, Ir, W and Co2Si, whose electronic state seems to switch on the way. A band of 11 images changed it by at most 5% in five crooked jumps, and twice the broadening raised Mo's by 11%. On unrelaxed jumps in PBEsol, a rough second route through the program's own linear response gave the force at the top within about 15% in Cu and Al and 35% in Mo. The single relaxation time is untested, and matters most where electrons and holes nearly cancel.", "lab check": "This method missed its lab check. Against 14 firmly measured effective charges times resistivities, nearly all in noble or simple metals, the main method had the wrong sign in 1 (sodium, whose cold cell distorted), and erred by a factor of 1.7 on average, with a wrong sign counted as tenfold. Against 14 less certain ones it had the wrong sign in 4, and the factor was 3.3. In transition metals its sign was wrong in 3 of 4. Most measurements include the direct force, and laboratories differ severalfold. We found none for Ru, Mo, Rh, Ir, W or a compound.", "host": {"formula": "Mo3Si", "structure": "A15", "space group": "Pm-3n (223)", "a, b and c in r²SCAN, Å": [4.884, 4.884, 4.884]}, "jump": {"sites": "from the Mo site to another", "length, Å": 2.44, "in units of a, b and c": [0.0, 0.0, 0.5], "its path, in r²SCAN": "With its copies this jump leads only along chains."}, "result": {"about": "K is the current's work over the whole jump, divided by the jump's length, the charge e and the current density. It's negative where the atom is pushed along the electrons' flow, towards the anode, and K over the metal's resistivity is the wind's part of this jump's effective charge Z*. The field's direct force isn't in it. An element's measured Z* combines all the jumps that carry it through the crystal, and a solute's also has the flow of vacancies around it.", "the wind's coefficient K, in µΩ·cm, for a current along the jump": {"r²SCAN": 29, "PBEsol": 34, "RPBE": 36, "LAK": 11}, "K with the Fermi level 0.05 eV lower and higher, in r²SCAN": [29, 25], "direction": "The direction is uncertain, as a value lies within 20 µΩ·cm of zero or changes sign with the Fermi level. K's real sign may be the opposite, since this method often had the wrong sign against the few, uncertain measurements in transition metals.", "the size of its mean force at 10 MA/cm², in r²SCAN, eV/µm": 0.029, "the highest energy over the start, with no current, eV": {"r²SCAN": 1.43, "PBEsol": 1.37, "RPBE": 1.29}, "rates": {"about": "The common logarithm of (kT/h) exp(−E/kT), per second, for this jump once the vacancy is there, with the highest energy as E. The prefactor is assumed, so it may be a power of ten or two off. In our tests, larger cells changed such barriers by up to 7%, or by up to about 2.5 powers of ten at 105 °C.", "105 °C": {"r²SCAN": -6.2, "PBEsol": -5.4, "RPBE": -4.3}, "400 °C": {"r²SCAN": 2.4, "PBEsol": 2.9, "RPBE": 3.5}}}, "along the path, in r²SCAN": {"the atom's progress along the jump at each image, Å": [0.2, 0.49, 0.85, 1.22, 1.59, 1.95, 2.25], "energy at each image, eV": [0.0, 0.33, 1.09, 1.43, 1.09, 0.33, 0.0], "K in each stretch between images, µΩ·cm": [-227, -34, 311, 310, -34, -226], "its nearest atoms in r²SCAN, Å": {"at the start": ["1 Mo at 2.51", "2 Si at 2.63", "2 Si at 2.79", "4 Mo at 2.92"], "at the top": ["2 Si at 2.52", "4 Mo at 2.80"]}, "the whole defect's resistivity, µΩ·cm per at.%": {"by our script, with Ziman's formula, along the jump": {"at the start": 23.3, "at the middle image": 30.4}, "at the start, as a mean over directions": {"by that formula": 22.1, "by the program's own solver, in r²SCAN": 21.8}}}, "series": ["The electrons' wind on the host atoms in conductors for wiring"], "structures, in r²SCAN": {"crystal": {"primitive vectors, Å": [[4.8844, 0.0, 0.0], [0.0, 4.8844, 0.0], [0.0, 0.0, 4.8844]], "atoms, Å": ["Si 0 0 0", "Si 2.4422 2.4422 2.4422", "Mo 2.4422 0 3.6633", "Mo 2.4422 0 1.2211", "Mo 0 1.2211 2.4422", "Mo 0 3.6633 2.4422", "Mo 1.2211 2.4422 0", "Mo 3.6633 2.4422 0"], "supercell, in primitive vectors": [[2, 0, 2], [0, 2, 2], [0, -2, 2]]}, "the jump's two sites, Å": [[2.4422, 0.0, 3.6633], [2.4422, 0.0, 6.1054]], "the atom and its nearest at the start, from its first site": ["Mo 0 0 0.196", "Mo 0 0 -2.318", "Si 2.402 0 1.264", "Si -2.402 0 1.265", "Si 0 -2.421 -1.2", "Si 0 2.422 -1.2", "Mo 1.218 2.448 1.216", "Mo -1.218 -2.448 1.217", "Mo 1.218 -2.45 1.217", "Mo -1.219 2.45 1.217", "Mo -2.447 1.225 -1.194", "Mo 2.447 1.225 -1.195", "Mo -2.447 -1.225 -1.195", "Mo 2.449 -1.225 -1.195", "Si 0 -2.403 3.626", "Si 0 2.402 3.626", "Mo -2.448 -1.217 3.675", "Mo 2.449 1.217 3.674", "Mo -2.45 1.218 3.674", "Mo 2.449 -1.217 3.675", "Mo 0 0 4.695"], "the atom and its nearest at the top, from its first site": ["Mo 0 0 1.221", "Si -2.519 0 1.221", "Si 2.519 0 1.221", "Mo 1.226 2.517 1.221", "Mo -1.226 -2.517 1.221", "Mo -1.225 2.518 1.221", "Mo 1.225 -2.518 1.221", "Si 0 2.419 3.63", "Si 0 -2.419 -1.188", "Si 0 -2.421 3.63", "Si 0 2.421 -1.188", "Mo 0.001 0.001 -2.233", "Mo -0.001 -0.001 4.675", "Mo -2.408 -1.224 3.627", "Mo -2.408 1.224 -1.185", "Mo -2.41 1.224 3.625", "Mo -2.409 -1.224 -1.183", "Mo 2.409 1.224 3.626", "Mo 2.408 1.224 -1.184", "Mo 2.41 -1.224 -1.183", "Mo 2.408 -1.224 3.627"]}, "run_times": ["r²SCAN relaxation of the perfect crystal (8 atoms): 7 s on 8 vCPUs (AMD EPYC).", "r²SCAN relaxations and nudged elastic band in the DFT code, in which at least one calculation stopped for want of memory (127 atoms): 8,754 s on 16 vCPUs (AMD EPYC).", "r²SCAN relaxations and nudged elastic band in the DFT code (127 atoms): 240 s on one H200.", "r²SCAN single points along a jump, with their models in local orbitals, in the DFT code (127 atoms): 3,151 s on 32 vCPUs (Intel Xeon).", "PBEsol stresses of the perfect crystal, for its volume, in the DFT code (8 atoms): 12 s on 8 vCPUs (AMD EPYC).", "PBEsol single points along a jump, with their models in local orbitals, in the DFT code (127 atoms): 4,818 s on 32 vCPUs (Intel Xeon).", "RPBE stresses of the perfect crystal, for its volume, in the DFT code (8 atoms): 12 s on 8 vCPUs (AMD EPYC).", "RPBE single points along a jump, with their models in local orbitals, in the DFT code (127 atoms): 1,966 s on 32 vCPUs (Intel Xeon).", "LAK stresses of the perfect crystal, for its volume, in the DFT code (8 atoms): 23 s on 8 vCPUs (AMD EPYC).", "LAK single points along a jump, with their models in local orbitals, in the DFT code (127 atoms): 3,518 s on 32 vCPUs (Intel Xeon).", "r²SCAN residual resistivity in the DFT code (127 atoms): 353 s on 16 vCPUs (AMD EPYC)."]}